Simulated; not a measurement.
{"formula": "HfO2", "space_group": "Pbca", "property": "point defect", "of": {"defect": "Al on Hf's site"}, "method": {"name": "r²SCAN supercell at one k-point, searched from several starting structures in PBEsol, relaxed in VASP, given its energies by single points in our DFT code, corrected for its size, and set against HSE06's band edges, with VASP's changes of energy in a larger supercell of 192 atoms", "program": "VASP 6.6.1 for the supercells' structures, with our DFT code for their energies, our DFT code for the band edges and the permittivity, and pydefect 0.10.1 for the correction", "known_error": "Twenty-four acceptors' levels were 0.26 eV from measured ones on average, and mostly too deep; formation energies were 0.5 eV off for Schottky and Frenkel pairs, nearly all in halides, and a like calculation of neutral oxygen vacancies was 0.8 eV off; those tests had no larger supercell, with which 21 acceptors' error fell from 0.22 to 0.16 eV. All those tests but the oxygen vacancies' had VASP's energies for the supercells, and not our DFT code's. The cells weren't relaxed again in our DFT code, which would usually change the energies only slightly. A capture's relaxation and emission peak are more sensitive to that."}, "notes": ["Charges from +3 to −1 were calculated, in a supercell of 96 atoms whose images lie 10.5 Å apart. There, at one mean-value k-point, away from Γ, VASP relaxed 50 defect structures with PBEsol, and then, with r²SCAN, the best at each charge that the defect held. A relaxation stops, often at its first step in the second functional, once it is predicted to gain under 4 meV more in the first or 8 meV in the second, and that gain is counted. One that runs out of steps may have up to 50 meV left. The size correction (after Kumagai and Oba) uses a static permittivity of 19 to 23 by axis.", "The remaining notes are on the crystal's structure and ground state.", "The measured crystal that matches it was made under high pressure, and may be only metastable at normal pressure.", "A real form can lie above another if it is made at high pressure or temperature. DFT can also misrank two forms, as r²SCAN puts rutile above anatase, and hcp Co above bcc.", "The gap in r²SCAN is typically 20 to 30% too narrow, by our tests."], "structure": {"cell": {"a": 5.063, "b": 10.012, "c": 5.23}, "sites": [["Hf", "8c", 0.2453, 0.1155, 0.0351], ["O", "8c", 0.0023, 0.0229, 0.7385], ["O", "8c", 0.1275, 0.7102, 0.3742]], "relaxed_in": "r²SCAN", "starting_structure": "a measured one from the Crystallography Open Database"}, "values": {"host_band_gap_eV": 5.97, "stable_charges": [3, 1, -1], "transition_levels": [{"charges": "+3/+1", "above_valence_band_eV": 0.52, "below_conduction_band_eV": 5.45}, {"charges": "+1/-1", "above_valence_band_eV": 1.31, "below_conduction_band_eV": 4.65}], "formation_energy_with_fermi_level_at_valence_band_top_eV": {"+3": 0.53, "+2": 1.2, "+1": 1.57, "0": 3.14, "-1": 4.2}, "formation_energy_with_fermi_level_in_mid_gap_eV": 1.21, "growth_for_these_energies": {"favours_the_defect": "most", "chemical_potentials_from_elements_at_0_K_eV": {"Al": -6.62, "Hf": -9.16}, "in_equilibrium_with": ["O₂ gas at 1000 K and 1 bar", "solid Al₂O₃ from the Materials Project"]}, "capture_of_a_carrier": {"charge_before": 0, "captures": "electron", "zero_phonon_line_eV": 4.91, "relaxation_energy_eV": 0.96, "mean_phonon_energy_meV": 58, "huang_rhys_factor": 16.4, "classical_barrier_to_nonradiative_capture_eV": 4.07, "emission_peak_if_radiative_eV": 3.95, "emission_width_at_300_K_eV": 0.62}}, "ground_state": {"method": "r²SCAN", "program": "our DFT code", "energy_above_hull_meV_per_atom": 15, "magnetic_order": "none"}, "notes_on_the_results": {"notes": ["Aligned by the mean electrostatic potential, HSE06's valence-band top lies 0.72 eV below r²SCAN's, and its conduction-band bottom 0.46 eV above r²SCAN's, whose gap is 4.79 eV with the supercell's settings. These values leave out spin–orbit coupling, which hardly changes the ground state's gap. Unless it is said below, a deep level stays put while those edges move, so its depth changes by that edge's shift.", "The formation energies and levels are from single points in our DFT code with r²SCAN, at the same k-point, on the structures that VASP relaxed: the perfect cell's and the defect's at charges of +3, +2, +1, 0 and −1. The elements' energies are our DFT code's too, as the chemical potentials are. The structures, the spins, the orbitals that decide which states count, the changes in the larger supercell and the relaxation that follows a capture are VASP's. So are r²SCAN's own gap and band edges above, and the energy by which the perfect crystal traps a carrier, which therefore compares only roughly with the energies here.", "With r²SCAN, VASP also relaxed the states that are stable or nearly so in a larger supercell, of 192 atoms whose images lie 14.2 Å apart, and corrected them likewise. That changed their energies by +0.06 eV at +3, +0.08 eV at +2, −0.03 eV at +1, 0.00 eV at 0 and +0.02 eV at −1. The results include those changes, while the structures, the relaxation that follows a capture and any other state's energy are the first cell's. Counting from the valence-band top, the first cell alone gave (+3/+1) at 0.57 eV; (+1/−1) at 1.29 eV.", "The level (+3/+1) takes more than one electron at once (negative U), and there the charge +2 lies 0.16 eV higher. The level (+1/−1) takes more than one electron at once (negative U), and there the charge 0 lies 0.25 eV higher.", "At a charge of −1, it has 6 O at 1.88 to 2.33 Å, where Hf had 7 O at 2.04 to 2.21 Å (of which 1 O is now 2.48 Å away). At a charge of +1, it has 5 O at 1.86 to 1.92 Å, where Hf had 7 O at 2.04 to 2.21 Å (of which 2 O are now 2.49 to 2.76 Å away), and lies 0.5 Å off the site, and one O atom has moved 1.1 Å off its site. At a charge of +3, it has 6 O at 1.79 to 2.14 Å, where Hf had 7 O at 2.04 to 2.21 Å (of which 2 O are now 2.88 to 3.00 Å away), and lies 0.9 Å off the site, and one O atom has moved 1.7 Å towards the defect's site.", "At a charge of 0 the defect can capture an electron from the conduction-band bottom, which frees 4.91 eV. The atoms then move, by 2.1 amu^½ Å in mass-weighted distance, and give 0.96 eV to phonons, so the emission peaks at 3.95 eV. Of that relaxation, 0.32 eV is the correction for the cell's size, mostly for the ions' polarisation beyond it. The motion and its forces are only those within the cell. By the forces that set off that motion, the phonons' mean energy is 58 meV, and so the Huang–Rhys factor is 16. That makes the band 0.56 eV wide at half its height in the cold, and 0.62 eV at 300 K. The two states' parabolas cross 4.1 eV up, which is the classical barrier to capture without light. Any error in HSE06's gap passes into these energies. This capture is at the level (0/−1), 1.06 eV above the valence-band top and 4.91 eV below the conduction-band bottom. That isn't among the levels above, since the state at a charge of 0 misses being stable by 0.25 eV where it comes nearest. In that state, with one unpaired electron and 73% of the atoms' spin on two O, it has 6 O at 1.89 to 2.30 Å, where Hf had 7 O at 2.04 to 2.21 Å (of which 1 O is now 2.57 Å away), and lies 0.3 Å off the site. Stiff modes rule the phonons' mean energy, so the Huang–Rhys factor is a lower bound. In our tests in GaN, this method's emission peaks were 0.15 to 0.9 eV too low.", "O₂ is taken as no richer than at 1000 K and 1 bar, and all else is at 0 K. With the Fermi level less than 1.77 eV below the conduction-band bottom its energy is below zero, so it would form until it had pushed the Fermi level back.", "The level (+3/+1) lies inside r²SCAN's own valence band, and would leave the gap if it moved with that edge to HSE06's. By this method, the last hole at a charge of +3 is bound hardly more deeply, if at all, than one that traps itself in the perfect crystal, which gains 0.63 eV with its self-interaction avoided. So it may belong or pass to the host, and that charge may not be stable. This Al has no valence electron left to give once the defect's charge is −1, so at +1 and +3 the further holes are on the host's atoms, some of which may have formed a new bond. Only the nearest neighbours are listed, so longer bonds may be left out. HSE06 often makes so wide a gap too narrow, by a few tenths of an eV or, in the widest, by over 2 eV, so levels may lie further from one edge or both than is given, and one just inside the true gap may be missed. The edges' error also passes into the formation energies of charged states, and of those with a shallow or localised carrier.", "The remaining notes are on the crystal's structure and ground state.", "The crystal lies 15 meV per atom above another structure of this formula, a measured one (COD 1528988) in space group P2_1/c."]}, "run_times": {"this_property": ["Our DFT code, r²SCAN single point, 7 runs: from 27 s (24 atoms, 48 k-points) to 1.9 min (96 atoms, 1 k-point) on 4 vCPUs, summing to 10 min.", "Our DFT code, HSE06 single point with band energies (24 atoms, 18 k-points, bands at 8 k-points): 4.3 min on 16 vCPUs (Intel Xeon).", "Our DFT code, r²SCAN single point with band energies (24 atoms, 64 k-points, bands at 4 k-points): 20 s on 4 vCPUs (AMD EPYC).", "Our DFT code, r²SCAN DFPT Γ-point phonons, permittivity and Born charges with their ground state (24 atoms, 48 k-points, further k-points of its own for the field's response): 2.5 min on 4 vCPUs (AMD EPYC 9R05).", "pydefect, finite-size charge corrections, 57 runs: 2 to 3 s each on 4 vCPUs, summing to 2.7 min.", "Its runs, timed or not, include those on the perfect crystal, and any on an element, but not those behind its hull of competing phases."]}}